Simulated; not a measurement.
{"formula": "La4Ir6O19", "space_group": "I23", "property": "refractive index and optical absorption", "method": {"name": "r²SCAN by independent particles, moved to HSE06's gap, without excitons, local fields, phonons or spin–orbit coupling", "program": "dft", "known_error": "In our test on PbTe, whose gap spin–orbit coupling nearly closes, this method falsely made it a solar cell of 28% efficiency."}, "notes": ["Spin–orbit coupling, which is left out, may change the gap and this spectrum.", "The onsets share the error of HSE06's gap. In our one test on a magnet of a 4d or 5d metal HSE06's gap was about 2 eV wider than the measured one, and in 44 magnetic insulators of 3d metals it missed by 0.7 eV on average.", "Coordinates of k are in the reciprocal axes of the conventional cell.", "The remaining notes are on the crystal's structure and ground state.", "With spin–orbit coupling a gap in r²SCAN is usually too narrow, so it needn't be nearer the real one than the gap without.", "The magnetic orders were compared without spin–orbit coupling, which is strong on Ir, and can change which is lowest.", "r²SCAN can choose the wrong magnetic order, or give one to a crystal that really has none."], "caution": "Some of these results are doubtful; see the notes after them.", "structure": {"cell": {"a": 9.064}, "sites": [["La", "8c", 0.158, 0.158, 0.158], ["Ir", "12e", 0.1483, 0.5, 0], ["O", "2a", 0, 0, 0], ["O", "12d", 0.3313, 0, 0], ["O", "24f", 0.0214, 0.2849, 0.6651]], "relaxed_in": "r²SCAN", "starting_structure": "a calculated one from the Alexandria database"}, "values": {"refractive_index_at_long_wavelengths": 3.61, "electronic_permittivity": 13.0, "refractive_index_at_589_nm": 1.81, "abbe_number": null, "onset_of_direct_absorption_at_1_per_μm_eV": 0.74, "onset_above_band_gap_eV": 0.0, "onset_of_direct_absorption_at_10_per_μm_eV": 0.78, "direct_absorption_at_589_nm_per_μm": 34, "efficiency_of_an_ideal_solar_cell_0.5_μm_thick_by_direct_absorption_percent": 24.8}, "ground_state": {"method": "r²SCAN", "program": "dft", "energy_above_hull_meV_per_atom": 19, "magnetic_order": "ferrimagnetic"}, "notes_on_the_results": {"notes": ["Spin–orbit coupling takes much of r²SCAN's gap, so this spectrum, which lacks it, may be far from the real one.", "Every transition is moved up by 0.49 eV, which makes the least direct gap 0.74 eV, as in HSE06. That is also its band gap.", "The transition across r²SCAN's least direct gap, at a point near k = (0.62, 0, 0), is weak: its Kane energy 2|p|²/m is 0.12 eV, as a mean over polarisations. No transition at that point up to 3.0 eV higher has a mean Kane energy of 1 eV. But absorption is strong just above that gap, so the transition across the least direct gap doesn't describe the edge.", "The polarisations' onsets lie close together: their spread, from where one reaches 1 per μm to where all do, is 0.03 eV.", "Up to 8 eV, the mean ε₂, smoothed, has peaks of 14 at 0.9 eV, 11 at 1.8 eV and 7.7 at 6.9 eV.", "Light of 589 nm lies above the direct gap, so the index there is the real part of a complex one, which we haven't tested and which can change fast with the wavelength. The mean index doesn't rise from 656 nm to 486, where it is 2.58 and 1.68, so it has no Abbe number.", "Sunlight (AM1.5G) offers 58.1 mA/cm² above the band gap of 0.74 eV, of which a film 500 nm thick on a mirror, with no reflection at its front, absorbs 58.0. With only the radiative loss of a perfect absorber with that gap, a film's efficiency would be 24.8%. That is as uncertain as the absorption near the edge.", "The shift exceeds the gap that it corrects, so the strength of the absorption near the edge is uncertain. Where that absorption is strong, the index is uncertain too, even at long wavelengths. In a magnet one shift for all transitions is crude, and those within an ion's own shell, which colour many such crystals, are missing. Its magnetic order, with its orbitals, has less symmetry than the given structure, and so adds to any difference between polarisations. Domains, or warmth, would average that part out. If p, d or f levels of Ir form a band edge, spin–orbit coupling mixes them, which can brighten a weak or forbidden transition, though not one that parity forbids. r²SCAN misplaces the f levels of La, so the transitions from or to them are unreliable.", "The order of its spins splits polarisations that the given structure makes alike, so the spread of the onsets is unsure, and the birefringence may owe something to that order.", "HSE06 can hold up moments and open a false gap in a compound of a 4d or 5d metal that is really a metal, as many ruthenates and molybdates are.", "The remaining notes are on the crystal's structure and ground state.", "Against the structure on which the magnetic orders were first compared, the lowest one's relaxation shifts atoms by up to 0.08 Å.", "Without a U, the gap in r²SCAN of a compound with moments on an open d shell can be several times too narrow."]}, "run_times": {"this_property": ["HSE06 single point with band energies, 3 runs (29 atoms, 3×3×3 k-mesh, spin-polarised): from 3.7 min (bands at 9 k-points) to 4.4 min (bands at 14 k-points) on 16 vCPUs (AMD EPYC), summing to 12 min.", "PBEsol+U single point, 6 runs (29 atoms, 2×2×2 k-mesh, spin-polarised): 10 to 29 s each on 4 vCPUs, summing to 1.8 min.", "PBEsol+U search for the lowest filling of the orbitals (29 atoms, 2×2×2 k-mesh, spin-polarised, light settings): 5.3 min on 4 vCPUs (Intel Xeon 6975P-C).", "HSE06 single point with band energies (29 atoms, 3×3×3 k-mesh, bands at 9 k-points, spin-polarised): 12 min on 16 vCPUs (AMD EPYC).", "r²SCAN single point with independent-particle optics, 2 runs (29 atoms, 256 k-points, spin-polarised): 2.7 min (1 k-point for the optics, 112 empty bands) and 43 min (160 empty bands) on 16 vCPUs (AMD EPYC).", "Together these used 19 vCPU-hours."]}}